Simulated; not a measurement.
{"formula": "Y4SiAsSe2", "space_group": "P2/m", "property": "optical response and colour of a metal", "method": {"name": "r²SCAN", "program": "dft", "known_error": "In our tests on 21 metals, its reflectance near 633 nm missed the measured one by 4 percentage points in the median, but by 19 to 28 in copper, TiN and AuAl₂, and in an earlier test by 38 in VN."}, "notes": ["The spectrum is that of independent particles, without local fields or spin–orbit coupling. The free electrons' damping isn't calculated, but taken as 0.1 eV. The transitions between bands are smeared by 0.1 eV, and their lifetimes, which would smooth peaks and dips, are left out.", "A reflectance is a flat surface's at normal incidence, and the colour is that of its mirror reflection in daylight. They and ε are means over polarisations. The film is free-standing and has that mean ε, and the sunlight is AM1.5G. The sphere is far smaller than the wavelength, and a value for a range is a mean over photon energy.", "The lowest plasmon is taken as the first energy at which ε₁ rises through zero with an ε₂ under 2, or under 5 if that zero is sharp. The strongest peak of energy loss can lie far higher."], "values": {"unscreened_plasma_energy_of_free_electrons_eV": 3.77, "least_unscreened_plasma_energy_over_polarisations_eV": 3.64, "polarisation_of_plasmon_and_onset": "none, as they are those of the mean ε", "lowest_plasmon_eV": 1.05, "interband_onset_eV": null, "width_of_clear_window_above_plasmon_eV": 0.0, "reflectance_percent": {"450 nm": 30, "550 nm": 31, "633 nm": 32, "650 nm": 33}, "permittivity_at_633_nm": {"ε1": 6.3, "ε2": 8.1}, "interband_ε2": {"0.5 eV": 1.2, "0.75 eV": 0.44, "1 eV": 0.97, "1.25 eV": 2.5, "1.5 eV": 5.5, "2 eV": 7.8, "3 eV": 8.0, "5 eV": 7.3}, "colour_CIELAB": {"L*": 63, "a*": 1, "b*": 1, "C*": 2}, "sunlight_absorbed_by_an_opaque_piece_percent": 63, "daylight_through_a_10_nm_film_percent": 47, "width_of_hyperbolic_range_eV": 0.0, "absorption_of_a_small_sphere_in_water_um2_per_um3": {"400 to 700 nm": 14, "700 to 1350 nm": 11}, "mean_interband_ε2_from_800_to_2500_nm": 1.9}, "structure": {"cell": {"a": 7.123, "b": 4.103, "c": 7.148, "beta": 109.34}, "sites": [["Y", "2m", 0.2504, 0, 0.7648], ["Y", "2n", 0.2418, 0.5, 0.2354], ["Si", "1a", 0, 0, 0], ["As", "1e", 0.5, 0.5, 0], ["Se", "1f", 0, 0.5, 0.5], ["Se", "1g", 0.5, 0, 0.5]], "relaxed_in": "r²SCAN", "starting_structure": "a calculated one from the Alexandria database"}, "ground_state": {"method": "r²SCAN", "program": "dft", "energy_above_hull_meV_per_atom": 2, "magnetic_order": "none"}, "notes_on_the_results": {"notes": ["The free electrons' plasma energy is 3.77 eV (3.8 along b, 3.8 at 3° from a and 3.6 nearly perpendicular to the ab plane). With the transitions between bands, the lowest plasmon lies at 1.05 eV, where the mean ε₁ rises through zero and ε₂, with the free electrons' part, is 2.4. With such a loss a zero counts only if its width is under a fifth of its energy, and this one's width is 0.17 eV, which depends on the assumed damping.", "Up to 8 eV, the mean ε₂ of the transitions between bands has local peaks of 7.9 at 1.9 eV, 8.0 at 3.0 eV and 8.6 at 5.5 eV. It is already over 1 at 0.3 eV, the lowest energy that is looked at, so no onset is given. But it falls under 1 higher up. Counting only energies below 5 eV, it stays there longest from 0.53 eV, and that stretch ends at 1.01 eV. It is over 1 at the plasmon, so no clear window, in which it would stay under 1, opens there.", "At 633 nm, depending on the polarisation, the reflectance runs from 31 to 34%, a contrast of 3 points.", "Between 0.5 and 5 eV, a small sphere of it in water absorbs with its most prominent peak at 0.96 eV, where its cross-section for each volume is 44 μm² per μm³ and ε is −3.0 + 1.7i for the polarisation that absorbs most. The sphere's plasmon needs ε₁ near −3.5 and a small ε₂.", "From 6.08 eV to 7.06 eV, ε₁ is negative for one polarisation and positive for another. But to count as hyperbolic it has to be larger in size than ε₂ in both, and no such range is 0.05 eV wide. Within that stretch it comes nearest at 6.55 eV, where ε is −1.1 + 7.5i at 4° from a and 1.0 + 7.1i nearly perpendicular to the ab plane."]}, "run_times": {"this_property": ["r²SCAN single point with independent-particle optics (8 atoms, 324 k-points, 124 bands, k·p interpolation between the k-points): 2.1 min on 4 vCPUs (AMD EPYC)."]}}